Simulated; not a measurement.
{"formula": "HgBeSe2", "space_group": "I-42d", "property": "point defect", "of": {"defect": "Eu on Hg's site"}, "method": {"name": "HSE06 supercell at one k-point, with the atoms held where r²SCAN left them after a search in PBEsol, and corrected for its size", "program": "VASP 6.6.1, with our DFT code for the band gap and the permittivities, and pydefect 0.10.1 for the correction", "known_error": "Levels of a 4f shell weren't checked against measurement, but in r²SCAN Eu's lay 1.1 and 2.9 eV nearer the valence band, in two crystals, than an empirical model of spectra puts them."}, "notes": ["Charges from +3 to −3 were calculated, in a supercell of 48 atoms whose images lie 10.6 Å apart. There, at one mean-value k-point, away from Γ, VASP relaxed 27 defect structures with PBEsol, and then, with r²SCAN, the best at each charge that the defect held. A relaxation stops, often at its first step in the second functional, once it is predicted to gain under 4 meV more in the first or 8 meV in the second, and that gain is counted. One that runs out of steps may have up to 50 meV left. The size correction (after Kumagai and Oba) uses a static permittivity of 14.3 to 17.9 by axis.", "Each charge's spin was set by Hund's rule.", "The remaining notes are on the crystal's structure and ground state.", "The gap in r²SCAN is typically 20 to 30% too narrow, by our tests."], "caution": "Some of these results are doubtful; see the notes after them.", "structure": {"cell": {"a": 5.743, "c": 10.849}, "sites": [["Hg", "4a", 0, 0, 0], ["Be", "4b", 0, 0, 0.5], ["Se", "8d", 0.3128, 0.25, 0.125]], "relaxed_in": "r²SCAN", "starting_structure": "a calculated one from the Alexandria database"}, "values": {"stable_charges": null, "transition_levels": null}, "ground_state": {"method": "r²SCAN", "program": "our DFT code", "energy_above_hull_meV_per_atom": 30, "magnetic_order": "none"}, "notes_on_the_results": {"notes": ["VASP then ran HSE06 on two of the defect's structures and on the perfect cell, with the atoms held. Those are the states that were stable in r²SCAN or might become so, with any other spin that lay lowest in PBEsol but that neither of the two could hold, and the hybrid hasn't tested any other charge. The valence-band top is the perfect cell's highest level, moved by r²SCAN's step from its k-point to the true top, and the gap of 1.9 eV is HSE06's by our DFT code. These values leave out spin–orbit coupling, which narrows the ground state's gap by 0.08 eV.", "Its levels in HSE06 aren't settled, since not every run finished soundly.", "Counting from the valence-band top, the study from r²SCAN's energies, in the same gap, has (+1/0) at 0.53 eV.", "These further numbers aren't settled. HSE06 has only a state at a charge of 0, and so no level."]}, "run_times": {"this_property": ["Our DFT code, r²SCAN single point (8 atoms, 75 k-points): 6 s on 4 vCPUs (AMD EPYC).", "Our DFT code, HSE06 single point with band energies (8 atoms, 75 k-points, bands at 1 k-point): 32 s on 16 vCPUs (AMD EPYC).", "Our DFT code, r²SCAN single point with band energies (8 atoms, 5×5×5 k-mesh, bands at 4 k-points): 8 s on 4 vCPUs (AMD EPYC).", "Our DFT code, r²SCAN DFPT Γ-point phonons, permittivity and Born charges with their ground state (8 atoms, 147 k-points, further k-points of its own for the field's response): 46 s on 16 vCPUs (AMD EPYC).", "pydefect, finite-size charge corrections, 27 runs: 2 to 4 s each on 4 vCPUs, summing to 69 s.", "Its runs, timed or not, include those on the perfect crystal, and the semilocal search for the defect's structures."]}}